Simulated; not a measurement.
{"formula": "CaGe(BO3)2", "space_group": "C2/c", "property": "Bader charges", "method": {"name": "r²SCAN, with Bader's analysis of the density", "program": "our DFT code", "known_error": "In our tests on over 100 crystals, our DFT code's and VASP's mean charges of an element differed by 0.01 e in the median, and by about 0.3 e at most, in perchlorates, where our DFT code's match a calculation with all the electrons."}, "notes": ["A Bader charge is not an oxidation state: in a salt it's usually smaller, and in an alloy it also counts how the atoms share the space.", "Our own script averages the atoms' charges, and gives any maximum of the density on a bond between two like atoms of a non-metal or metalloid to those atoms.", "The remaining notes are on the crystal's structure and ground state.", "The gap in r²SCAN is typically 20 to 30% too narrow, by our tests."], "values": {"mean_charges_e": {"Ca": 1.64, "Ge": 2.64, "B": 2.42, "O": -1.52}, "mean_basin_volumes_Å3": {"Ca": 11.8, "Ge": 6.0, "B": 1.5, "O": 13.5}}, "structure": {"cell": {"a": 7.962, "b": 8.866, "c": 5.937, "beta": 104.16}, "sites": [["Ca", "4e", 0, 0.1079, 0.25], ["Ge", "4e", 0, 0.6887, 0.25], ["B", "8f", 0.2056, 0.407, 0.2016], ["O", "8f", 0.0924, 0.3073, 0.0689], ["O", "8f", 0.1325, 0.1416, 0.6767], ["O", "8f", 0.1787, 0.4426, 0.7253]], "relaxed_in": "r²SCAN", "starting_structure": "a calculated one from the Alexandria database"}, "ground_state": {"method": "r²SCAN", "program": "our DFT code", "energy_above_hull_meV_per_atom": 54, "magnetic_order": "none"}, "run_times": {"this_property": ["Our DFT code, r²SCAN single point with Bader charges (20 atoms, 200 k-points): 14 s on 16 vCPUs (AMD EPYC)."]}}